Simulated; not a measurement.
{"formula": "Y4NiSe2S", "space_group": "P2/m", "property": "band gap", "method": {"name": "HSE06, without phonons or spin–orbit coupling", "program": "dft", "known_error": "In our tests HSE06 left no gap in two magnets that are measured to have one of about 1 eV or more."}, "notes": ["The calculation keeps the crystal's symmetry, so it could miss a gap that needs orbitals or charges to order, or atoms to pair."], "caution": "The crystal's structure or ground state is in some doubt; see the notes after the results.", "structure": {"cell": {"a": 7.027, "b": 3.914, "c": 7.078, "beta": 108.77}, "sites": [["Y", "2m", 0.2485, 0, 0.7695], ["Y", "2n", 0.2309, 0.5, 0.2238], ["Ni", "1a", 0, 0, 0], ["Se", "1f", 0, 0.5, 0.5], ["Se", "1g", 0.5, 0, 0.5], ["S", "1e", 0.5, 0.5, 0]], "relaxed_in": "r²SCAN", "starting_structure": "a calculated one from the Alexandria database"}, "values": {"band_gap_eV": 0.0}, "ground_state": {"method": "r²SCAN", "program": "dft", "energy_above_hull_meV_per_atom": 38, "band_gap_eV": 0.0, "magnetic_order": "antiferromagnetic", "kind_of_order_is_decided_in_this_method": false}, "notes_on_the_results": {"notes": ["The remaining notes are on the crystal's structure and ground state.", "The magnetic order is undecided, since the lowest states are too close to rank with confidence. Only some starts reach its moments, and DFT often gives such a metal moments that the real one lacks, so this one's may not be real."]}, "run_times": {"this_property": ["HSE06 single point with band energies (16 atoms, 40 k-points, bands at 11 k-points, spin-polarised): 98 s on 16 vCPUs (AMD EPYC).", "PBEsol+U single point (16 atoms, 8 k-points, spin-polarised): 14 s on 4 vCPUs (AMD EPYC).", "HSE06 single point (16 atoms, 40 k-points, spin-polarised): 2.0 min on 16 vCPUs (AMD EPYC).", "Together these used 60 vCPU-minutes."]}}